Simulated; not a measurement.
{"formula": "Sr2Pd2As", "space_group": "C2/m", "property": "plasma frequency and Fermi velocity", "method": {"name": "r²SCAN+rVV10", "program": "The DFT code and BoltzTraP2 26.3.1", "known_error": "In our tests on 28 metals, its plasma frequencies missed the measured ones by 13% in the median and were mostly too high, most of all in the magnets Fe and FeSn, at 1.7 and 2.6 times the measured."}, "notes": ["BoltzTraP2 interpolated the bands from 614 irreducible k-points. The sums over the Fermi surface are at 300 K, without spin–orbit coupling. The plasma frequency is Drude's, unscreened. All electrons are taken to have one mean free path λ, which isn't calculated. Correlations that make electrons heavier are left out."], "structure": {"cell": {"a": 11.064, "b": 4.396, "c": 11.387, "beta": 113.6}, "sites": [["Sr", "4i", 0.0971, 0, 0.3935], ["Sr", "4i", 0.3012, 0, 0.865], ["Pd", "4i", 0.0372, 0, 0.903], ["Pd", "4i", 0.3944, 0, 0.3837], ["As", "4i", 0.4305, 0, 0.1784]], "relaxed_in": "r²SCAN+rVV10", "starting_structure": "a calculated one from the Alexandria database"}, "values": {"plasma_frequency_eV": 2.26, "rms_fermi_velocity_1e5_m_per_s": 3.47, "resistivity_times_mean_free_path_1e-16_ohm_m2": 37.2, "lowest_plasma_frequency_eV": 0.97, "highest_plasma_frequency_eV": 2.86, "resistivity_times_mean_free_path_along_best_axis_1e-16_ohm_m2": 25.3, "resistivity_times_mean_free_path_along_worst_axis_1e-16_ohm_m2": 151}, "ground_state": {"method": "r²SCAN+rVV10", "program": "dft", "energy_above_hull_meV_per_atom": 146, "magnetic_order": "none"}, "notes_on_the_results": {"notes": ["The plasma frequency is 2.86 eV along b, 2.50 at 8° from c and 0.97 at 8° from the normal to the bc plane, with a root mean square of 2.26. On their own k-mesh, these sums have 0.41 states per eV and atom at the Fermi level.", "The resistivity times λ is 25.3 × 10⁻¹⁶ Ω m² along b, 29.1 at 8° from c and 151 at 8° from the normal to the bc plane, with a harmonic mean of 37.2."]}, "run_times": {"this_property": ["r²SCAN+rVV10 single point with band energies, 5 runs (10 atoms, 200 k-points): from 18 s (bands at 82 k-points) to 36 s (bands at 257 k-points) on 16 vCPUs, summing to 2.2 min.", "BoltzTraP2, band interpolation and Boltzmann transport, 3 runs (10 atoms, 6 bands): from 2 s (82 irreducible k-points) to 3 s (614 irreducible k-points) on 4 vCPUs (Intel Xeon), summing to 7 s.", "Together these used 35 vCPU-minutes."]}}